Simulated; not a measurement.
{"formula": "Na4Pa3NpN8", "space_group": "R-3m", "property": "magnetic ground state among collinear orders", "method": {"name": "r²SCAN", "program": "dft", "known_error": "On compounds of Ce, Yb and the actinides in our tests, it told rightly whether a magnet has a net moment or is an antiferromagnet in 29 of 41, and gave moments to 30 of 43 that have no magnetic order."}, "notes": ["The moments are spins alone, and a site's is that within a sphere whose radius is about 0.4 of its atom's shortest bond.", "A label such as N2 counts that element's sites, in the structure's order.", "The values with spin–orbit coupling rest on a further run, with no atom moved and the spins started along c. All the others leave it out. A small change in an actinide's spin doesn't show that the coupling matters little.", "Few compounds of Pa have been made, so a missing competing phase is likelier than usual.", "A partly filled 5f shell has several states in r²SCAN, and a calculation can end in one that is up to 0.1 eV per atom above the lowest, with another gap and another ranking of the magnetic orders.", "The moments on neptunium are the spins alone, without the orbital moment, which opposes the spin and is usually as large or larger. The real moments on neptunium, and their order, may be quite different, or they may vanish.", "r²SCAN puts the filled 5f levels of neptunium too high and the empty ones too low, so the real gap may be much wider than r²SCAN's.", "With spin–orbit coupling a gap in r²SCAN is usually too narrow, so it needn't be nearer the real one than the gap without."], "caution": "Some of these results are doubtful; see the notes after them.", "structure": {"cell": {"a": 7.116, "c": 16.859}, "sites": [["Na", "3a", 0, 0, 0], ["Na", "9e", 0.5, 0, 0], ["Pa", "9d", 0.5, 0, 0.5], ["Np", "3b", 0, 0, 0.5], ["N", "6c", 0, 0, 0.2279], ["N", "18h", 0.1651, 0.8349, 0.5611]], "relaxed_in": "r²SCAN", "starting_structure": "a calculated one from the Alexandria database"}, "values": {"magnetic_order": "ferromagnetic", "kind_of_order_is_decided_in_this_method": false, "net_moment_μB_per_formula_unit": 2.0, "magnetisation_T": 0.095, "site_moments_μB": {"Np": 1.93, "N2": [-0.02, -0.06]}, "with_spin_orbit": {"sizes_of_spin_moments_μB": {"Np": 1.75}, "net_spin_moment_μB_per_formula_unit": 1.85}, "without_it_on_the_same_k_points": {"sizes_of_spin_moments_μB": {"Np": 1.93}, "net_spin_moment_μB_per_formula_unit": 2.0}, "list_of_orders_from_another_structure_or_filling": [{"order": "spins opposed in 2/3 of the Np–Np pairs at 6.96 Å", "energy_meV_per_magnetic_atom": -209}, {"order": "spins opposed in 1/3 of the Np–Np pairs at 6.96 Å", "energy_meV_per_magnetic_atom": -168}, {"order": "parallel spins", "energy_meV_per_magnetic_atom": 0}, {"order": "spins opposed in all of the Np–Np pairs at 6.96 Å", "energy_meV_per_magnetic_atom": 0.7}]}, "ground_state": {"method": "r²SCAN", "program": "dft", "energy_above_hull_meV_per_atom": 19}, "notes_on_the_results": {"notes": ["Opposed spins lay about as low or lower in the rougher runs, and that order may not have been relaxed in the structure by which parallel spins then gained, so the kind of order isn't decided.", "By their coarse meshes of k-points, the list's energies can be several meV off.", "This is the lowest state found from seven collinear starts. The list's distances and energies, per Np, are from rougher runs with fewer k-points, on the structure to which parallel spins first relaxed. With the two compared states relaxed and with the full k-points, the best other state (spins opposed in 1/3 of the pairs at 6.96 Å) lies 1.7 meV per Np higher. The list leaves out the state without moments, which lies at +577. In the list, the states at 0 and +0.7 are metals.", "Parallel spins gain 216 meV per Np on leaving the crystal's symmetry, under which the electrons share a degenerate level's orbitals equally. That comes from filling some of those orbitals rather than others, together with the distortion, and mostly from the filling if the atoms hardly move.", "Spin–orbit coupling, which the search of orders leaves out, splits an f shell's levels by itself, so the real crystal may gain nothing by distorting.", "A distortion to a lower symmetry strains the crystal by up to 1.0% and shifts atoms by up to 0.07 Å, which is averaged out in the structure that is given. Before that averaging, Np has 6 N (4 at 2.24 and 2 at 2.37 Å).", "The list is from before parallel spins gained 216 meV per Np, so its differences hold much of that gain, and aren't couplings of the spins."]}}